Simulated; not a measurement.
{"formula": "MgTi4Te8", "space_group": "R-3m", "property": "plasma frequency and Fermi velocity", "method": {"name": "r²SCAN+rVV10", "program": "The DFT code and BoltzTraP2 26.3.1", "known_error": "In our tests on 28 metals, its plasma frequencies missed the measured ones by 13% in the median and were mostly too high, most of all in the magnets Fe and FeSn, at 1.7 and 2.6 times the measured."}, "notes": ["BoltzTraP2 interpolated the bands from 489 irreducible k-points. The sums over the Fermi surface are at 300 K, without spin–orbit coupling. The plasma frequency is Drude's, unscreened. All electrons are taken to have one mean free path λ, which isn't calculated. Correlations that make electrons heavier are left out.", "These are the figures of the magnetic order that is given, and can change much with that order.", "The remaining notes are on the crystal's structure and ground state.", "r²SCAN+rVV10 can give a metal moments that are too large, or that the real one lacks, and can choose the wrong order."], "caution": "The crystal's structure or ground state is in some doubt; see the notes after the results.", "structure": {"cell": {"a": 7.68, "c": 21.069}, "sites": [["Mg", "3a", 0, 0, 0], ["Ti", "3b", 0, 0, 0.5], ["Ti", "9d", 0.5, 0, 0.5], ["Te", "6c", 0, 0, 0.2466], ["Te", "18h", 0.1653, 0.8347, 0.5802]], "relaxed_in": "r²SCAN+rVV10", "starting_structure": "a calculated one from the Alexandria database"}, "values": {"plasma_frequency_eV": 1.62, "rms_fermi_velocity_1e5_m_per_s": 2.32, "resistivity_times_mean_free_path_1e-16_ohm_m2": 51.5, "lowest_plasma_frequency_eV": 0.6, "highest_plasma_frequency_eV": 1.94, "resistivity_times_mean_free_path_along_best_axis_1e-16_ohm_m2": 36.8, "resistivity_times_mean_free_path_along_worst_axis_1e-16_ohm_m2": 261, "spin_polarisation_of_current_percent": 26}, "ground_state": {"method": "r²SCAN+rVV10", "program": "dft", "energy_above_hull_meV_per_atom": 48, "magnetic_order": "ferromagnetic", "kind_of_order_is_decided_in_this_method": false}, "notes_on_the_results": {"notes": ["The plasma frequency is 1.94 eV in the ab plane and 0.60 along c, with a root mean square of 1.62.", "The resistivity times λ is 36.8 × 10⁻¹⁶ Ω m² in the ab plane and 261 along c, with a harmonic mean of 51.5.", "The mean plasma frequency is 1.29 eV for the majority spin and 0.99 eV for the minority spin, which add in squares. In these sums the two spins have 0.45 and 0.07 states per eV and atom, with root-mean-square velocities of 1.98 and 3.88 × 10⁵ m/s. With one relaxation time, the current's spin polarisation is 26%, in favour of the majority spin.", "The remaining notes are on the crystal's structure and ground state.", "The magnetic order is undecided, since the lowest states are too close to rank with confidence."]}, "run_times": {"this_property": ["r²SCAN+rVV10 single point with band energies, 7 runs (13 atoms, 400 k-points, spin-polarised): from 29 s (bands at 32 k-points) to 86 s (bands at 320 k-points) on 16 vCPUs (AMD EPYC), summing to 6.8 min.", "BoltzTraP2, band interpolation and Boltzmann transport, 4 runs (13 atoms): from 4 s (12 bands, 32 irreducible k-points) to 6 s (13 bands, 489 irreducible k-points) on 4 vCPUs (Intel Xeon), summing to 18 s.", "Together these used 1.8 vCPU-hours."]}}